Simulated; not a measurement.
{"formula": "PbIn2Br6", "space_group": "R3", "property": "refractive index and optical absorption", "method": {"name": "r²SCAN with spin–orbit coupling, by independent particles, with the shift that would give HSE06's gap without the coupling, and without excitons, local fields or phonons", "program": "dft", "known_error": "In our tests it missed 15 measured gaps of compounds of Tl, Pb or Bi by 0.4 eV on average, mostly too low, and eight refractive indices were 4% too high."}, "notes": ["Each transition is smeared by 0.1 eV, which limits how well an onset is placed.", "In our tests on five halides of Tl or Pb, HSE06's gap with the coupling was 0.4 to 1.0 eV narrower than the measured one.", "The remaining notes are on the crystal's structure and ground state.", "Without spin–orbit coupling, the gap in r²SCAN+rVV10 of a halide of Tl or Pb is typically about 10% too narrow."], "structure": {"cell": {"a": 7.402, "c": 18.314}, "sites": [["Pb", "3a", 0, 0, 0], ["In", "3a", 0, 0, 0.2066], ["In", "3a", 0, 0, 0.4799], ["Br", "9b", 0.0016, 0.5893, 0.9517], ["Br", "9b", 0.1057, 0.3431, 0.7809]], "relaxed_in": "r²SCAN+rVV10", "starting_structure": "a calculated one from the Alexandria database"}, "values": {"refractive_index_at_long_wavelengths": 2.17, "electronic_permittivity": 4.7, "refractive_index_at_589_nm": 2.28, "refractive_index_at_589_nm_by_polarisation": {"across c": 2.29, "along c": 2.26}, "birefringence_at_long_wavelengths": 0.025, "birefringence_at_589_nm": 0.033, "abbe_number": 12, "onset_of_direct_absorption_at_1_per_μm_eV": 2.95, "onset_above_band_gap_eV": 0.29, "onset_of_direct_absorption_at_10_per_μm_eV": 3.84, "direct_absorption_at_589_nm_per_μm": 0, "efficiency_of_an_ideal_solar_cell_0.5_μm_thick_by_direct_absorption_percent": 4.7}, "ground_state": {"method": "r²SCAN+rVV10", "program": "dft", "energy_above_hull_meV_per_atom": 30, "magnetic_order": "none"}, "notes_on_the_results": {"notes": ["Every transition is moved up by 0.56 eV, which without the coupling would make the least direct gap 3.24 eV, as in HSE06. The coupling narrows r²SCAN's least direct gap by 0.36 eV, to 2.32 eV, which the shift makes 2.88 eV. It narrows r²SCAN's band gap by 0.05 eV, and the same change turns the 2.71 eV in HSE06 into 2.66 eV.", "The polarisations' onsets lie close together: their spread, from where one reaches 1 per μm to where all do, is 0.05 eV.", "Up to 10 eV, the mean ε₂, smoothed by 0.1 eV, has peaks of 0.56 at 3.2 eV, 6.5 at 6.7 eV and 3.9 at 8.2 eV.", "Sunlight (AM1.5G) offers 4.4 mA/cm² above the band gap of 2.66 eV, of which a film 500 nm thick on a mirror, with no reflection at its front, absorbs 2.2 by direct transitions. With only the radiative loss of a perfect absorber with that gap, a film's efficiency would be 4.7%.", "Without the coupling, by the same functional and shift, absorption would reach 1 per μm at 3.24 eV, which is 0.53 eV above its band gap of 2.71 eV; the index at 589 nm would be 2.24; the Abbe number would be 15.3; a film's efficiency would be 1.9%."]}, "run_times": {"this_property": ["r²SCAN single point, 2 runs (9 atoms): 11 s (3×3×3 k-mesh) and 19 s (5×5×5 k-mesh) on 4 vCPUs (Intel Xeon).", "r²SCAN single point with band energies, 3 runs (9 atoms, 3×3×3 k-mesh): from 11 s (bands at 15 k-points) to 26 s (bands at 33 k-points) on 4 vCPUs (Intel Xeon), summing to 58 s.", "HSE06 single point with band energies (9 atoms, 3×3×3 k-mesh, bands at 5 k-points): 23 s on 16 vCPUs (Intel Xeon).", "r²SCAN+SOC single point with band energies (9 atoms, 3×3×3 k-mesh, with a search for the band edges over many further k-points): 13 s on 16 vCPUs (Intel Xeon).", "r²SCAN+SOC single point with independent-particle optics (9 atoms, 4×4×4 k-mesh, 12×12×12 k-mesh for the optics, 184 bands): 7.1 min on 16 vCPUs (Intel Xeon).", "r²SCAN single point with independent-particle optics (9 atoms, 4×4×4 k-mesh, 12×12×12 k-mesh for the optics, 92 bands): 75 s on 16 vCPUs (Intel Xeon).", "r²SCAN single point with independent-particle optics (9 atoms, 4×4×4 k-mesh, 92 bands, k·p interpolation between the k-points): 74 s on 4 vCPUs (Intel Xeon).", "Together these used 2.6 vCPU-hours."]}}